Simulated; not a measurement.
{"formula": "CoNi3Rh3", "space_group": "P6_3/m", "property": "relaxed structure and formation energy", "method": {"name": "r²SCAN", "program": "dft", "known_error": "On magnetic metals in our tests, it missed measured formation enthalpies by 0.08 eV per atom and volumes by 2% on average. Its competing phases and elements may have used any of our builds. Put on one zero, their energies agreed within 0.13 meV per atom in nine of ten, but about one magnetic run in fifty ended in another state."}, "notes": ["A learned potential took the relaxation's first steps, and DFT finished it. No distortion of lower symmetry was looked for, except any that an order of spins or orbitals brings, so the crystal may be unstable against one.", "The hull is built from a list of measured and predicted phases of these elements, in the same method. Most of those were relaxed by a learned potential and then loosely by DFT, which in a few left the potential's cell as it was.", "In our tests the cohesive energies of 22 transition metals missed by 0.4 eV per atom on average, and a compound carries its elements' errors in proportion.", "The states at the Fermi level are averaged over about 0.1 eV.", "The formation energy is relative to ferromagnetic fcc Co (lower in r²SCAN than its usual form), ferromagnetic fcc Ni and fcc Rh.", "Our list of phases has no other structure of this formula, so none was compared.", "r²SCAN puts the magnetic metals Cr, Fe and Co too low in energy beside many of their compounds, so one that has been made can seem unstable, most of all where that element is among its competing phases. In our tests, the formation energies of CoSb, Co₂P, Zr₂Co, HfCo₂, FeGe, FeSi and Cr₃Si lay about 0.1 to 0.2 eV per atom above measured ones, but those of Pt's alloys with Cr or Fe (CrPt₃, FePt, FePt₃ and Fe₃Pt) lay about as far below.", "The calculation leaves out spin–orbit coupling, which is strong on Rh, and can change or remove the moments, and with them the order and any gap.", "r²SCAN can give a metal moments that are too large, or that the real one lacks, and can choose the wrong order."], "structure": {"cell": {"a": 6.88, "c": 4.181}, "sites": [["Co", "2c", "1/3", "2/3", 0.25], ["Ni", "6h", 0.0441, 0.2272, 0.25], ["Rh", "6h", 0.4635, 0.373, 0.25]], "relaxed_in": "r²SCAN", "before_relaxation": {"source": "a calculated one from the Alexandria database", "space_group": "P6_3/m", "cell": {"a": 6.936, "c": 4.23}, "sites": [["Co", "2c", "1/3", "2/3", 0.25], ["Ni", "6h", 0.0452, 0.2297, 0.25], ["Rh", "6h", 0.4655, 0.3741, 0.25]]}}, "values": {"formation_energy_eV_per_atom": 0.019, "energy_above_hull_meV_per_atom": 28, "cohesive_energy_eV_per_atom": 4.98, "band_gap_eV": 0.0, "states_at_fermi_level_per_eV_per_atom": 0.92, "unenhanced_sommerfeld_coefficient_mJ_per_K2_per_mol_of_atoms": 2.17, "density_g_per_cm3": 10.53, "volume_Å3_per_atom": 12.24, "magnetic_order": "ferromagnetic", "kind_of_order_is_decided_in_this_method": true, "net_moment_μB_per_formula_unit": 7.88, "dimensions_of_bonding": 3, "is_polar": false, "nearest_neighbours_Å": {"Ni–Ni": 2.49, "Ni–Rh": 2.53, "Co–Rh": 2.59}, "neighbours": {"Co": "9 Rh (3 at 2.59 and 6 at 2.60 Å) and 3 Ni at 2.66 Å [anticuboctahedron]", "Ni": "6 Ni (2 at 2.49 and 4 at 2.54 Å), 5 Rh at 2.53 to 2.71 Å and 1 Co at 2.66 Å [anticuboctahedron]", "Rh": "5 Ni at 2.53 to 2.71 Å, 3 Co (1 at 2.59 and 2 at 2.60 Å) and 4 Rh (2 at 2.61 and 2 at 2.69 Å) [anticuboctahedron]"}, "lowest_mixture_of_other_formulas": [{"formula": "Ni4Rh", "space_group": "I4/m", "share_of_atoms": 0.536, "formation_energy_eV_per_atom": -0.002, "structure_is_from": "Alexandria"}, {"formula": "Co7Rh6", "space_group": "R-3m", "share_of_atoms": 0.265, "formation_energy_eV_per_atom": -0.029, "structure_is_from": "our own calculations"}, {"formula": "Rh", "share_of_atoms": 0.199}], "energy_above_that_mixture_meV_per_atom": 28}, "run_times": {"relaxation_and_ground_state": ["The learned potential PET-OMat, first guess at the structure, which DFT may not use (14 atoms): 7 s on 4 vCPUs (AMD EPYC).", "r²SCAN single point, 2 runs (14 atoms): 15 s (360 k-points, light settings) and 21 s (96 k-points, spin-polarised) on 4 vCPUs (Intel Xeon).", "r²SCAN single point, 16 runs (spin-polarised): from 8 s to 63 s (both of those: 14 atoms, 360 k-points, light settings) on 16 vCPUs, summing to 8.4 min.", "r²SCAN relaxation, 4 runs (spin-polarised): from 14 s (14 atoms, 324 k-points, 5 steps) to 1.8 min (28 atoms, 180 k-points, 6 steps) on 16 vCPUs, summing to 4.0 min.", "r²SCAN single point with band energies (14 atoms, 588 k-points, bands at 174 k-points, spin-polarised): 42 s on 16 vCPUs (Intel Xeon).", "Together these used 3.5 vCPU-hours."]}}